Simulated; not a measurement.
{"material": "amorphous SiO₂/largely crystalline HfO₂ with an oxide layer of 75% Gd and 25% Ba", "family": "dipole layers between amorphous silica and largely crystalline hafnia", "design": {"dopant": "Ba", "codopant": "Gd", "share": 75}, "added_cations_1e14_per_cm2": {"Ba": 1.81, "Gd": 5.44}, "method": "Learned potentials made this structure. NEP89 quenched the two films, and PET-MAD relaxed them, and then, with every mass set to 25 u, melted the middle of the stack at 5000 K, held it at 3200 K for 4.5 ps, cooled it to 1400 K in 9 ps and then to 100 K, and relaxed it. r²SCAN in VASP at 420 eV (PAW, Γ point, dipole correction) then relaxed it for up to 12 steps, towards 0.12 eV/Å. Atoms tagged 0 stayed where the potentials put them, and those tagged 2 moved as one body. A threshold shift is the vacuum step of a blank, which is the same stack with a layer of HfO₂, less this stack's. The learned potential is poor for open 4f shells, so it melted Y in place of Gd, and only the DFT relaxation tells the two apart. There Gd is trivalent, with its 4f electrons held in the core, so their levels are left out of the gap. Our DFT code has no PAW file of Eu, Gd or Yb with 4f in the core, so VASP calculated these cells. The undoped ones are our DFT code's.", "check_against_measurements": "This method missed its check: for six elements, differences between mean shifts were 0.32 V off, where 0.25 was allowed and predicting no change gives 0.44. That supports a large change's direction, and not its size. The other quantities are unchecked. No measured shift was compared for Ba. Measured with Gd alone, in other stacks: about −0.35 V from a cap of unknown dose, though +0.11 V without the gate's silicon overlayer (Caraveo-Frescas et al., Applied Physics Letters, 2012).", "limits": "There is no silicon channel, gate metal or fixed charge, and the layer was put at the interface by hand. The potentials have no explicit long-range electrostatics. PET-MAD's energies favour large dipoles more than r²SCAN's do, so it probably exaggerates differences between layers. The slab's free faces can set its gap. The melt's height is fixed by an assumed volume for each oxide, which the added thickness mostly repeats.", "note": "This is one small glass. Its step scatters from glass to glass by 0.6 to 1.2 V, depending on the layer, so only the mean of many is a prediction. A state's shares are of its weight inside VASP's PAW spheres, and another division would give other shares.", "zero_of_the_shifts": "The blank only adds HfO₂ to HfO₂, which should shift nothing, yet its vacuum step lies 0.26 ± 0.05 V from that of the stack with no layer, for an unknown cause. So the zero of these shifts is unsure by about that much, and those from the blank were mostly more negative than the measured ones.", "threshold_shift_of_all_cells_V": {"mean": -0.857, "standard_error": 0.074, "cells": 128, "mean_from_the_stack_with_no_layer": -0.592}, "r2SCAN": {"vacuum_step_hafnia_less_silica_eV": -0.6, "slab_gap_eV": 4.354, "highest_filled_state_shares": {"Si": 0.0, "O": 0.92, "Hf": 0.01, "Gd": 0.06, "Ba": 0.01}, "lowest_empty_state_shares": {"Si": 0.0, "O": 0.13, "Hf": 0.86, "Gd": 0.01, "Ba": 0.0}, "threshold_shift_V": -1.179, "largest_force_left_eV_per_angstrom": 0.079, "dopants": {"Ba": {"effective_coordination_number": 4.13, "oxygen_bond_angstrom": 2.604, "share_of_its_oxygens_on_Si": 0.8, "share_of_its_oxygens_on_Hf": 0.1}, "Gd": {"effective_coordination_number": 5.65, "oxygen_bond_angstrom": 2.322, "share_of_its_oxygens_on_Si": 0.46, "share_of_its_oxygens_on_Hf": 0.5}}, "Si_O_Si_bridges": 42, "oxygens_on_one_Si": 13, "O_O_bonds": 0}, "structure_from_the_learned_potentials": {"cell_angstrom": [10.5, 10.5, 29.0], "elements": "Si O O Si O O O O O O O O O O Si O O O O Si O Si O Si O O O Si O O Si O Si Si O O O O O Si O O Si Si Si Si Si O O O O O O Si Si O O O Si Si Si Si O O O O O O Si Si O O O O O Hf O O Hf Hf O O O Hf Hf O Hf O Hf O O Hf O O O O O O O O O O Hf Hf O Hf O Hf Hf Hf O O Hf O O O O O O O O Hf O O O O O O Hf O O Hf O Hf Hf O Hf O Hf Hf Hf O O O O Gd Ba O Gd O O Gd O O Gd O Gd Gd O O Ba O O", "tags": "0110000011001011011111110101001001100110111010111110011011000011000001101222211212122212221112222212212111211111211122111211212112221111222121221111111111111111111", "positions_angstrom": [[5.218, 5.362, 7.805], [2.153, 6.037, 15.394], [9.258, 6.083, 9.879], [4.324, 3.213, 5.916], [1.137, 1.319, 5.732], [6.629, 0.207, 5.934], [0.399, 10.289, 7.886], [4.559, 6.758, 7.246], [3.264, 3.607, 9.846], [1.949, 7.438, 12.185], [2.836, 3.386, 5.274], [2.194, 7.564, 6.462], [7.038, 4.136, 15.68], [7.838, 1.337, 8.052], [1.806, 3.108, 9.224], [0.577, 4.251, 9.449], [4.456, 1.588, 6.045], [8.984, 8.834, 9.538], [5.176, 4.192, 11.694], [7.918, 5.095, 14.751], [5.246, 5.332, 9.406], [4.542, 9.676, 9.272], [4.072, 10.439, 10.638], [4.327, 0.072, 12.363], [0.028, 6.51, 5.314], [9.97, 7.828, 11.731], [10.154, 7.907, 7.467], [1.831, 8.385, 17.0], [5.563, 3.87, 5.04], [4.366, 4.037, 7.339], [1.418, 1.128, 11.664], [4.326, 9.26, 6.094], [7.028, 4.199, 5.742], [9.566, 4.77, 8.91], [7.472, 7.568, 11.263], [3.38, 8.829, 8.458], [7.637, 2.713, 5.95], [5.52, 8.455, 9.802], [5.188, 6.92, 12.172], [1.472, 2.885, 6.011], [9.45, 4.532, 14.443], [5.876, 9.543, 12.141], [5.956, 8.152, 11.338], [0.607, 7.782, 6.144], [5.528, 5.397, 12.784], [0.201, 0.11, 6.265], [8.886, 7.532, 10.534], [2.774, 8.887, 15.788], [0.226, 1.776, 12.525], [3.728, 9.453, 13.413], [1.002, 8.36, 9.725], [1.792, 2.91, 7.602], [9.182, 0.542, 5.953], [4.887, 3.887, 10.102], [7.53, 2.273, 9.39], [9.522, 5.233, 7.363], [5.933, 2.804, 9.497], [1.426, 1.818, 10.143], [10.381, 8.952, 8.699], [7.81, 1.194, 6.45], [5.103, 0.162, 6.486], [3.623, 8.076, 7.033], [8.462, 3.647, 9.193], [7.908, 1.516, 10.702], [5.194, 0.178, 8.094], [0.514, 9.245, 5.43], [6.644, 5.122, 7.037], [0.252, 3.848, 5.538], [9.777, 5.136, 5.776], [1.003, 8.428, 11.366], [4.92, 7.067, 15.918], [8.309, 4.967, 5.054], [9.28, 5.069, 17.974], [5.386, 8.48, 22.135], [5.387, 5.762, 21.951], [1.889, 7.016, 23.532], [1.888, 5.762, 21.951], [5.904, 1.531, 16.215], [8.759, 9.38, 19.509], [5.384, 1.76, 23.524], [0.469, 3.376, 16.719], [3.634, 0.468, 23.889], [2.746, 7.164, 17.794], [7.135, 9.598, 22.421], [0.136, 4.353, 22.438], [1.883, 3.236, 22.142], [9.841, 3.169, 18.373], [7.132, 2.908, 23.958], [8.883, 1.761, 23.527], [8.886, 3.239, 22.146], [7.014, 9.98, 20.25], [2.062, 5.783, 19.79], [3.641, 9.867, 20.319], [7.135, 8.162, 23.954], [1.879, 0.512, 21.937], [8.89, 5.767, 21.957], [8.882, 0.514, 21.938], [1.888, 8.483, 22.134], [8.536, 9.92, 17.684], [0.134, 2.907, 23.96], [5.384, 0.51, 21.937], [5.668, 7.377, 18.767], [3.636, 4.35, 22.431], [1.81, 0.356, 19.735], [10.479, 4.232, 20.16], [5.344, 5.654, 19.852], [3.637, 8.164, 23.953], [7.754, 0.623, 16.312], [3.724, 5.593, 16.586], [2.443, 2.656, 17.426], [9.029, 1.03, 14.922], [7.207, 4.938, 20.256], [5.387, 7.014, 23.533], [8.205, 2.346, 17.576], [3.691, 4.501, 20.354], [2.31, 4.667, 18.032], [7.132, 0.466, 23.894], [3.639, 5.719, 23.906], [5.317, 4.958, 17.952], [3.354, 1.551, 18.892], [1.773, 3.67, 13.746], [3.637, 9.599, 22.417], [0.393, 6.845, 19.816], [8.294, 7.554, 19.028], [7.137, 5.719, 23.911], [0.106, 9.832, 20.255], [8.887, 8.485, 22.143], [6.655, 9.535, 15.622], [5.314, 0.688, 19.684], [5.386, 3.235, 22.139], [0.144, 5.72, 23.914], [1.882, 1.76, 23.525], [4.054, 3.544, 16.32], [4.002, 8.449, 18.864], [9.128, 5.909, 19.83], [2.44, 1.618, 15.677], [0.138, 9.601, 22.419], [0.131, 0.466, 23.894], [8.889, 7.018, 23.539], [6.166, 3.231, 17.251], [7.136, 4.353, 22.436], [5.116, 9.972, 18.072], [3.634, 2.908, 23.954], [0.141, 8.164, 23.953], [8.25, 6.482, 15.567], [4.553, 10.351, 15.451], [8.385, 0.122, 12.524], [3.599, 7.025, 20.227], [10.496, 5.779, 16.221], [0.368, 7.861, 16.716], [2.068, 9.483, 18.233], [3.683, 2.917, 14.048], [2.893, 1.245, 12.363], [1.011, 10.019, 11.66], [3.318, 7.409, 13.999], [5.049, 1.11, 13.46], [6.878, 7.715, 16.857], [0.337, 2.356, 14.687], [0.809, 1.777, 18.719], [6.008, 2.345, 19.06], [0.466, 5.006, 12.227], [7.064, 5.323, 13.328], [4.399, 5.178, 13.914]]}, "structure_after_r2SCAN": {"cell_angstrom": [10.5, 10.5, 29.0], "elements": "Si O O Si O O O O O O O O O O Si O O O O Si O Si O Si O O O Si O O Si O Si Si O O O O O Si O O Si Si Si Si Si O O O O O O Si Si O O O Si Si Si Si O O O O O O Si Si O O O O O Hf O O Hf Hf O O O Hf Hf O Hf O Hf O O Hf O O O O O O O O O O Hf Hf O Hf O Hf Hf Hf O O Hf O O O O O O O O Hf O O O O O O Hf O O Hf O Hf Hf O Hf O Hf Hf Hf O O O O Gd Ba O Gd O O Gd O O Gd O Gd Gd O O Ba O O", "tags": "0110000011001011011111110101001001100110111010111110011011000011000001101222211212122212221112222212212111211111211122111211212112221111222121221111111111111111111", "positions_angstrom": [[5.218, 5.362, 7.805], [2.084, 6.121, 15.118], [9.241, 6.09, 9.864], [4.324, 3.213, 5.916], [1.137, 1.319, 5.732], [6.629, 0.207, 5.934], [0.399, 10.289, 7.886], [4.559, 6.758, 7.246], [3.226, 3.613, 9.825], [1.981, 7.408, 12.026], [2.836, 3.386, 5.274], [2.194, 7.564, 6.462], [6.994, 4.223, 15.429], [7.838, 1.337, 8.052], [1.777, 3.108, 9.206], [0.547, 4.244, 9.427], [4.456, 1.588, 6.045], [8.987, 8.853, 9.535], [5.052, 4.185, 11.685], [7.899, 5.164, 14.505], [5.234, 5.316, 9.404], [4.556, 9.673, 9.234], [4.094, 10.49, 10.546], [4.339, 0.154, 12.226], [0.028, 6.51, 5.314], [9.987, 7.853, 11.705], [10.154, 7.907, 7.467], [1.658, 8.525, 16.71], [5.563, 3.87, 5.04], [4.366, 4.037, 7.339], [1.41, 1.127, 11.568], [4.326, 9.26, 6.094], [7.028, 4.199, 5.742], [9.538, 4.768, 8.907], [7.478, 7.584, 11.242], [3.38, 8.829, 8.458], [7.637, 2.713, 5.95], [5.542, 8.454, 9.731], [5.152, 6.939, 12.044], [1.472, 2.885, 6.011], [9.427, 4.6, 14.214], [5.877, 9.559, 12.056], [5.966, 8.17, 11.27], [0.607, 7.782, 6.144], [5.492, 5.437, 12.685], [0.201, 0.11, 6.265], [8.891, 7.54, 10.522], [2.589, 9.021, 15.501], [0.179, 1.733, 12.387], [3.699, 9.563, 13.25], [1.009, 8.318, 9.667], [1.792, 2.91, 7.602], [9.182, 0.542, 5.953], [4.844, 3.865, 10.082], [7.511, 2.274, 9.386], [9.522, 5.233, 7.363], [5.907, 2.796, 9.491], [1.4, 1.781, 10.044], [10.381, 8.952, 8.699], [7.81, 1.194, 6.45], [5.103, 0.162, 6.486], [3.623, 8.076, 7.033], [8.418, 3.662, 9.177], [7.891, 1.525, 10.696], [5.194, 0.178, 8.094], [0.514, 9.245, 5.43], [6.644, 5.122, 7.037], [0.252, 3.848, 5.538], [9.777, 5.136, 5.776], [1.018, 8.43, 11.294], [4.782, 7.305, 15.75], [8.309, 4.967, 5.054], [9.127, 5.164, 17.671], [5.231, 8.668, 21.771], [5.232, 5.95, 21.586], [1.734, 7.204, 23.168], [1.734, 5.95, 21.586], [5.818, 1.7, 15.959], [8.623, 9.509, 19.253], [5.229, 1.948, 23.16], [0.401, 3.492, 16.506], [3.479, 0.656, 23.524], [2.581, 7.302, 17.492], [6.98, 9.786, 22.056], [-0.018, 4.541, 22.074], [1.728, 3.424, 21.778], [9.734, 3.296, 18.117], [6.978, 3.096, 23.594], [8.728, 1.949, 23.162], [8.731, 3.427, 21.781], [6.859, 10.128, 19.914], [1.926, 5.988, 19.45], [3.508, 9.999, 19.97], [6.98, 8.35, 23.59], [1.724, 0.7, 21.573], [8.735, 5.955, 21.592], [8.728, 0.702, 21.573], [1.733, 8.671, 21.77], [8.449, 10.103, 17.459], [-0.021, 3.095, 23.595], [5.229, 0.698, 21.572], [5.547, 7.568, 18.515], [3.481, 4.538, 22.066], [1.679, 0.484, 19.423], [10.333, 4.396, 19.85], [5.207, 5.843, 19.523], [3.483, 8.352, 23.589], [7.66, 0.788, 16.093], [3.638, 5.71, 16.328], [2.357, 2.807, 17.216], [8.961, 1.146, 14.74], [7.059, 5.114, 19.918], [5.232, 7.202, 23.169], [8.095, 2.484, 17.348], [3.545, 4.696, 19.997], [2.206, 4.846, 17.715], [6.978, 0.654, 23.529], [3.484, 5.907, 23.541], [5.273, 5.166, 17.625], [3.247, 1.695, 18.656], [1.796, 3.684, 13.523], [3.482, 9.787, 22.052], [0.231, 6.992, 19.447], [8.157, 7.699, 18.706], [6.982, 5.907, 23.546], [-0.031, 9.996, 19.93], [8.732, 8.673, 21.778], [6.634, 9.69, 15.371], [5.166, 0.837, 19.365], [5.232, 3.423, 21.775], [-0.011, 5.908, 23.55], [1.728, 1.948, 23.161], [3.98, 3.66, 16.155], [3.864, 8.592, 18.513], [8.974, 6.05, 19.481], [2.404, 1.708, 15.526], [-0.017, 9.789, 22.054], [-0.024, 0.654, 23.53], [8.734, 7.206, 23.175], [6.08, 3.381, 17.002], [6.981, 4.541, 22.072], [4.956, 10.135, 17.726], [3.479, 3.096, 23.59], [-0.014, 8.352, 23.588], [8.188, 6.584, 15.265], [4.476, 10.438, 15.313], [8.372, 0.068, 12.488], [3.447, 7.21, 19.888], [10.452, 5.868, 15.963], [0.199, 8.003, 16.411], [1.913, 9.633, 17.922], [3.745, 2.985, 13.886], [2.887, 1.309, 12.232], [1.065, 10.009, 11.565], [3.316, 7.52, 13.824], [5.088, 1.199, 13.262], [6.838, 7.847, 16.603], [0.342, 2.368, 14.514], [0.723, 1.948, 18.483], [5.88, 2.492, 18.784], [0.522, 5.089, 12.114], [7.059, 5.347, 13.079], [4.438, 5.282, 13.894]]}, "run_times": ["melt and quench of 2 cells with the learned potential PET-MAD, 64 runs (163 atoms): 2,073 to 5,103 s each on 4 vCPUs (AMD EPYC, Intel Xeon).", "r²SCAN relaxation in VASP, 128 runs (163 atoms): 1,079 to 4,768 s each on 16 vCPUs (AMD EPYC, Intel Xeon).", "HSE06 single point in VASP, 4 runs (163 atoms): 1,829 to 2,457 s each on 16 vCPUs (AMD EPYC, Intel Xeon)."]}